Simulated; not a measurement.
{"formula": "ScWB2", "space_group": "P2/c", "property": "plasma frequency and Fermi velocity", "method": {"name": "r²SCAN", "program": "The DFT code and BoltzTraP2 26.3.1", "known_error": "In our tests on 28 metals, its plasma frequencies missed the measured ones by 13% in the median and were mostly too high, most of all in the magnets Fe and FeSn, at 1.7 and 2.6 times the measured."}, "notes": ["BoltzTraP2 interpolated the bands from 6786 irreducible k-points. The sums over the Fermi surface are at 300 K, without spin–orbit coupling. The plasma frequency is Drude's, unscreened. All electrons are taken to have one mean free path λ, which isn't calculated. Correlations that make electrons heavier are left out."], "structure": {"cell": {"a": 4.501, "b": 4.56, "c": 9.003, "beta": 104.38}, "sites": [["Sc", "4g", 0.1996, 0.1268, 0.1482], ["W", "4g", 0.3054, 0.3769, 0.8579], ["B", "4g", 0.1568, 0.3708, 0.5601], ["B", "4g", 0.3474, 0.1326, 0.4484]], "relaxed_in": "r²SCAN", "starting_structure": "a calculated one from the Alexandria database"}, "values": {"plasma_frequency_eV": 3.34, "rms_fermi_velocity_1e5_m_per_s": 3.94, "resistivity_times_mean_free_path_1e-16_ohm_m2": 18.9, "lowest_plasma_frequency_eV": 3.18, "highest_plasma_frequency_eV": 3.43, "resistivity_times_mean_free_path_along_best_axis_1e-16_ohm_m2": 17.1, "resistivity_times_mean_free_path_along_worst_axis_1e-16_ohm_m2": 20.5}, "ground_state": {"method": "r²SCAN", "program": "dft", "energy_above_hull_meV_per_atom": 103, "magnetic_order": "none"}, "notes_on_the_results": {"notes": ["The plasma frequency is 3.43 eV at 3° from c, 3.40 along b and 3.18 at 3° from the normal to the bc plane, with a root mean square of 3.34. On their own k-mesh, these sums have 0.31 states per eV and atom at the Fermi level.", "The resistivity times λ is 17.1 × 10⁻¹⁶ Ω m² along c, 19.4 along b and 20.5 normal to the bc plane, with a harmonic mean of 18.9."]}, "run_times": {"this_property": ["r²SCAN single point with band energies, 14 runs (16 atoms, 270 k-points): from 12 s (bands at 126 k-points) to 45 s (bands at 1,357 k-points) on 16 vCPUs (AMD EPYC), summing to 5.6 min.", "BoltzTraP2, band interpolation and Boltzmann transport, 4 runs (16 atoms): from 4 s (4 bands, 126 irreducible k-points) to 32 s (5 bands, 2,416 irreducible k-points) on 4 vCPUs (AMD EPYC), summing to 47 s.", "BoltzTraP2, band interpolation and Boltzmann transport (16 atoms, 5 bands, 6,786 irreducible k-points): 1.8 min on 32 vCPUs (Intel Xeon).", "Together these used 2.5 vCPU-hours."]}}